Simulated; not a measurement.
{"formula": "TiTaMnFe", "space_group": "P4mm", "property": "orbital make-up of the electronic states", "method": {"name": "r²SCAN, with Löwdin's projections of the states", "program": "our DFT code", "known_error": "In our tests on 61 crystals, our DFT code and VASP agreed within 0.05 eV on a centre and 1 point on a share nine times in ten, but another choice of orbitals often changes a share by 10 to 60% of itself, and typically moves a centre by 0.1 eV, or by 0.3 for an early metal's d and 0.7 for a metal's p."}, "notes": ["Our DFT code projects the states on free atoms' orbitals, made orthogonal by Löwdin's method, and our own script averages over energy, so counts and shares are approximate.", "A shell's centre is the mean energy of the middle 80% of its filled states, over all its element's atoms, and its marks are the means around their 10% and 90% points. Its count includes its share of the bonds, so a formally empty shell has one too.", "Energies are from the Fermi level, and states are counted down to −12 eV, or −17 for Ti 3d and Ta 5d. A shell may have gaps between its marks, so its centre is a mean and needn't be a level. Weight in a distant band can pull a mark far out, and the centre too.", "Densities of states are of both spins, and are converged to about 5%, except beside narrow peaks and in dips. Those at the Fermi level are averaged over about 0.1 eV, so beside a steep edge they take in its tail.", "The rest of the states lies in shells that aren't named, such as most elements' outer s, or in no orbital, as between the atoms. Most metals' empty p shells aren't projected on, so their neighbours' counts and shares take in part of that weight.", "These states are calculated without spin–orbit coupling, which would split Ta 5d.", "The remaining notes are on the crystal's structure and ground state.", "r²SCAN puts the magnetic metals Cr, Fe and Co too low in energy beside many of their compounds, so one that has been made can seem unstable, most of all where that element is among its competing phases."], "caution": "The crystal's structure or ground state is in some doubt; see the notes after the results.", "structure": {"cell": {"a": 3.008, "c": 5.976}, "sites": [["Ti", "1a", 0, 0, 0], ["Ta", "1a", 0, 0, 0.4958], ["Mn", "1b", 0.5, 0.5, 0.2468], ["Fe", "1b", 0.5, 0.5, 0.7499]], "relaxed_in": "r²SCAN", "starting_structure": "a calculated one from the Alexandria database"}, "values": {"filled_shells": {"Ti 3d": {"electrons_per_atom": 2.9, "centre_eV": -2.0, "lower_mark_eV": -3.7, "upper_mark_eV": -0.8}, "Ta 5d": {"electrons_per_atom": 4.1, "centre_eV": -2.85, "lower_mark_eV": -4.5, "upper_mark_eV": -1.2}, "Mn 3d": {"electrons_per_atom": 6.0, "centre_eV": -1.62, "lower_mark_eV": -3.3, "upper_mark_eV": -0.6}, "Fe 3d": {"electrons_per_atom": 6.9, "centre_eV": -1.94, "lower_mark_eV": -3.5, "upper_mark_eV": -0.8}}, "states_at_the_fermi_level_per_eV_per_atom": 0.28, "mean_states_per_eV_per_atom_in_ranges_from_the_fermi_level": {"−1.5 to 0 eV": 1.33, "−0.3 to 0 eV": 0.32, "0 to 0.3 eV": 0.32, "0 to 1.5 eV": 0.76}, "shares_at_the_fermi_level_percent": {"Fe 3d": 36, "Ti 3d": 15, "Mn 3d": 14, "Ta 5d": 12, "the rest": 23}, "states_at_the_fermi_level_per_eV_per_atom_of_its_element": {"Ti 3d": 0.16, "Ta 5d": 0.14, "Mn 3d": 0.16, "Fe 3d": 0.4}}, "ground_state": {"method": "r²SCAN", "program": "our DFT code", "energy_above_hull_meV_per_atom": 35, "magnetic_order": "ferrimagnetic", "kind_of_order_is_decided_in_this_method": false}, "notes_on_the_results": {"notes": ["Within 1.5 eV of the Fermi level the density of states, per eV and atom and averaged over about 0.1 eV, is highest (2.50) at the upper end of that range. Within 1.5 eV of the Fermi level it is lowest (0.26) at +0.05 eV.", "The remaining notes are on the crystal's structure and ground state.", "The magnetic order is undecided, since the lowest states are too close to rank with confidence. DFT often gives a metal weak moments that the real one lacks, so this one's may not be real."]}, "run_times": {"this_property": ["Our DFT code, r²SCAN single point with density of states, 2 runs (4 atoms, 864 k-points, 5,324-point k-mesh for the density of states, spin-polarised): 1.9 to 2.7 min each on 4 vCPUs (Intel Xeon)."]}}